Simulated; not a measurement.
{"material": "amorphous SiO₂/largely crystalline HfO₂ with an oxide layer of 50% La and 50% Lu", "family": "dipole layers between amorphous silica and largely crystalline hafnia", "design": {"dopant": "La", "codopant": "Lu", "share": 50}, "added_cations_1e14_per_cm2": {"La": 3.63, "Lu": 3.63}, "method": "Learned potentials made this structure. NEP89 quenched the two films, and PET-MAD relaxed them, and then, with every mass set to 25 u, melted the middle of the stack at 5000 K, held it at 3200 K for 4.5 ps, cooled it to 1400 K in 9 ps and then to 100 K, and relaxed it. r²SCAN at 500 eV (PAW, Γ point, dipole correction) then relaxed it for up to 12 steps, towards 0.12 eV/Å. Atoms tagged 0 stayed where the potentials put them, and those tagged 2 moved as one body. The undoped stacks' and crystalline oxides' values were calculated beforehand in the DFT code, with the same PAW files. A threshold shift is the vacuum step of a blank, which is the same stack with a layer of HfO₂, less this stack's.", "check_against_measurements": "This method missed its check: for six elements, differences between mean shifts were 0.32 V off, where 0.25 was allowed and predicting no change gives 0.44. That supports a large change's direction, and not its size. The other quantities are unchecked. No measured shift was compared for Lu.", "limits": "There is no silicon channel, gate metal or fixed charge, and the layer was put at the interface by hand. The potentials have no explicit long-range electrostatics. PET-MAD's energies favour large dipoles more than r²SCAN's do, so it probably exaggerates differences between layers. The slab's free faces can set its gap. The melt's height is fixed by an assumed volume for each oxide, which the added thickness mostly repeats.", "note": "This is one small glass. Its step scatters from glass to glass by 0.6 to 1.2 V, depending on the layer, so only the mean of many is a prediction. A state's shares are as the DFT code divides it among the atoms, and another division would give other shares.", "zero_of_the_shifts": "The blank only adds HfO₂ to HfO₂, which should shift nothing, yet its vacuum step lies 0.26 ± 0.05 V from that of the stack with no layer, for an unknown cause. So the zero of these shifts is unsure by about that much, and those from the blank were mostly more negative than the measured ones.", "threshold_shift_of_all_cells_V": {"mean": -0.413, "standard_error": 0.068, "cells": 128, "mean_from_the_stack_with_no_layer": -0.148}, "r2SCAN": {"vacuum_step_hafnia_less_silica_eV": -1.12, "slab_gap_eV": 3.742, "highest_filled_state_shares": {"O": 0.95, "Si": 0.01, "Hf": 0.01, "La": 0.01, "Lu": 0.02}, "lowest_empty_state_shares": {"O": 0.49, "Si": 0.05, "Hf": 0.39, "La": 0.03, "Lu": 0.05}, "threshold_shift_V": -0.262, "largest_force_left_eV_per_angstrom": 0.031, "dopants": {"La": {"effective_coordination_number": 6.27, "oxygen_bond_angstrom": 2.469, "share_of_its_oxygens_on_Si": 0.42, "share_of_its_oxygens_on_Hf": 0.58}, "Lu": {"effective_coordination_number": 4.82, "oxygen_bond_angstrom": 2.168, "share_of_its_oxygens_on_Si": 0.56, "share_of_its_oxygens_on_Hf": 0.44}}, "Si_O_Si_bridges": 40, "oxygens_on_one_Si": 16, "O_O_bonds": 0}, "structure_from_the_learned_potentials": {"cell_angstrom": [10.5, 10.5, 29.0], "elements": "O O O O O O O O Si O Si O O O Si O Si O O Si O Si O O Si Si Si O O O Si O O O Si O Si O O O Si O O O O O O O O Si Si Si Si O Si O O O O Si O O Si O Si O Si O O O Si Si Hf O O Hf Hf O O O O Hf O O O O O Hf O Hf O O O O Hf O O Hf O Hf O Hf O O O O O O Hf O O O O Hf Hf Hf O Hf O O Hf O O O Hf O Hf O O O Hf Hf O O Hf O Hf O O O Hf O Hf O La O O O Lu La O O La La O Lu Lu O O O Lu O O O", "tags": "00101010110110110010100000011110010101010110100010100010111100111010101121212222121221211112112121121212221122221211212211212212212211211112121111111111111111111111", "positions_angstrom": [[5.346, 7.885, 5.369], [6.791, 5.822, 5.77], [8.763, 8.963, 12.633], [0.037, 2.566, 6.585], [9.84, 6.835, 13.652], [3.437, 4.273, 8.004], [6.915, 4.435, 14.983], [1.665, 0.792, 5.616], [3.609, 8.78, 11.33], [7.253, 10.283, 17.927], [1.586, 2.216, 6.379], [7.226, 5.086, 9.683], [6.481, 7.699, 9.654], [2.336, 8.826, 7.115], [7.785, 0.587, 9.436], [1.648, 3.507, 9.724], [7.77, 0.373, 6.217], [4.191, 5.452, 5.745], [8.151, 6.727, 11.447], [1.474, 7.513, 7.591], [5.149, 1.907, 13.358], [8.383, 5.905, 6.039], [7.542, 0.557, 7.813], [5.347, 9.317, 7.565], [9.937, 8.491, 5.829], [5.214, 8.133, 8.68], [2.143, 9.734, 5.754], [0.126, 3.089, 11.8], [3.374, 10.35, 11.395], [4.1, 8.433, 9.81], [9.493, 9.459, 11.232], [5.153, 6.782, 7.764], [8.458, 3.424, 7.904], [8.324, 2.226, 12.747], [2.932, 2.97, 8.819], [3.676, 10.412, 14.453], [5.375, 6.476, 6.167], [4.395, 8.429, 12.765], [8.534, 5.994, 7.664], [2.383, 7.743, 11.568], [9.028, 3.075, 6.406], [6.412, 0.584, 10.229], [9.806, 4.698, 9.721], [8.937, 9.77, 5.918], [7.276, 7.075, 13.943], [9.098, 7.178, 5.292], [3.725, 9.862, 5.313], [1.899, 6.135, 6.812], [8.644, 9.758, 9.905], [8.52, 4.809, 8.774], [6.779, 6.374, 10.592], [2.922, 4.879, 6.573], [5.168, 9.394, 5.936], [10.449, 7.977, 7.283], [8.17, 10.188, 16.576], [0.84, 8.941, 5.05], [5.615, 5.934, 11.595], [0.003, 8.248, 10.895], [10.125, 0.398, 11.757], [9.351, 1.864, 11.602], [6.382, 10.398, 5.504], [2.355, 1.893, 7.765], [1.184, 7.17, 10.697], [4.02, 2.474, 9.832], [3.656, 8.807, 14.211], [8.192, 1.866, 5.709], [4.234, 1.41, 14.633], [2.261, 3.598, 5.781], [1.572, 7.108, 9.145], [8.988, 4.465, 5.554], [0.547, 4.235, 10.592], [8.472, 7.327, 12.911], [3.968, 2.481, 23.525], [1.541, 2.56, 18.145], [2.679, 4.234, 23.895], [8.164, 6.112, 19.721], [1.302, 4.233, 22.425], [0.18, 9.483, 22.129], [7.96, 5.976, 21.935], [7.954, 9.478, 21.934], [6.766, 4.29, 20.248], [3.964, 9.481, 23.526], [6.775, 0.759, 20.29], [5.433, 5.982, 22.127], [5.118, 7.731, 23.946], [9.677, 5.825, 18.167], [2.706, 9.481, 21.943], [0.161, 4.148, 18.771], [9.485, 2.564, 18.302], [1.127, 2.847, 13.953], [2.07, 8.418, 14.279], [7.924, 7.73, 23.887], [9.286, 0.59, 19.897], [9.23, 8.047, 19.198], [1.301, 7.734, 22.427], [1.763, 5.4, 18.08], [2.673, 0.731, 23.897], [2.923, 2.528, 19.717], [4.554, 7.924, 15.24], [3.97, 5.981, 23.523], [4.69, 9.57, 17.76], [6.553, 4.233, 22.42], [4.156, 2.871, 17.834], [10.365, 7.734, 23.95], [5.12, 4.232, 23.948], [2.676, 7.734, 23.899], [2.953, 2.459, 14.765], [0.343, 1.278, 14.501], [9.213, 9.481, 23.518], [2.71, 5.985, 21.942], [0.182, 2.484, 22.129], [5.429, 9.484, 22.13], [0.113, 7.381, 16.177], [9.215, 2.482, 23.519], [2.844, 5.898, 19.848], [8.065, 2.473, 19.814], [5.116, 0.733, 23.95], [0.238, 0.855, 18.566], [7.923, 0.734, 23.883], [10.363, 0.732, 23.947], [5.408, 1.003, 17.933], [1.063, 9.529, 18.404], [7.926, 4.235, 23.896], [7.001, 5.85, 18.099], [6.546, 0.733, 22.418], [7.957, 2.49, 21.935], [7.918, 9.51, 19.834], [0.185, 5.984, 22.134], [10.367, 4.231, 23.949], [1.574, 0.941, 20.223], [1.3, 0.733, 22.425], [9.214, 5.98, 23.521], [2.516, 7.753, 17.335], [4.097, 4.285, 19.922], [6.549, 7.733, 22.417], [1.491, 7.433, 20.133], [4.378, 7.578, 17.28], [4.241, 7.184, 19.334], [1.504, 4.16, 20.324], [2.708, 2.479, 21.943], [0.563, 7.554, 18.15], [5.43, 2.484, 22.13], [5.597, 4.327, 18.516], [9.234, 4.288, 20.162], [3.08, 9.423, 19.616], [9.747, 0.009, 16.936], [4.533, 5.469, 17.117], [7.82, 0.737, 15.424], [7.069, 2.396, 14.443], [10.366, 9.542, 14.757], [0.669, 4.236, 15.192], [4.19, 0.997, 19.542], [5.264, 5.842, 13.826], [8.304, 6.305, 16.001], [6.927, 7.763, 20.308], [2.891, 4.159, 16.515], [1.244, 6.428, 14.637], [5.227, 1.489, 15.898], [8.739, 1.822, 10.09], [8.24, 8.687, 15.975], [4.82, 1.296, 11.231], [1.006, 5.635, 11.314], [3.068, 5.34, 14.683], [6.714, 2.615, 18.256]]}, "structure_after_r2SCAN": {"cell_angstrom": [10.5, 10.5, 29.0], "elements": "O O O O O O O O Si O Si O O O Si O Si O O Si O Si O O Si Si Si O O O Si O O O Si O Si O O O Si O O O O O O O O Si Si Si Si O Si O O O O Si O O Si O Si O Si O O O Si Si Hf O O Hf Hf O O O O Hf O O O O O Hf O Hf O O O O Hf O O Hf O Hf O Hf O O O O O O Hf O O O O Hf Hf Hf O Hf O O Hf O O O Hf O Hf O O O Hf Hf O O Hf O Hf O O O Hf O Hf O La O O O Lu La O O La La O Lu Lu O O O Lu O O O", "tags": "00101010110110110010100000011110010101010110100010100010111100111010101121212222121221211112112121121212221122221211212211212212212211211112121111111111111111111111", "positions_angstrom": [[5.346, 7.885, 5.369], [6.791, 5.822, 5.77], [8.729, 9.026, 12.478], [0.037, 2.566, 6.585], [9.787, 6.865, 13.459], [3.437, 4.273, 8.004], [6.901, 4.589, 14.826], [1.665, 0.792, 5.616], [3.575, 8.84, 11.248], [7.288, 10.525, 17.599], [1.586, 2.216, 6.379], [7.203, 5.061, 9.653], [6.497, 7.735, 9.614], [2.336, 8.826, 7.115], [7.832, 0.598, 9.412], [1.665, 3.533, 9.717], [7.77, 0.373, 6.217], [4.191, 5.452, 5.745], [8.155, 6.742, 11.318], [1.474, 7.513, 7.591], [5.116, 2.086, 13.225], [8.383, 5.905, 6.039], [7.542, 0.557, 7.813], [5.347, 9.317, 7.565], [9.937, 8.491, 5.829], [5.214, 8.133, 8.68], [2.143, 9.734, 5.754], [0.136, 3.144, 11.745], [3.237, 10.393, 11.249], [4.072, 8.448, 9.754], [9.546, 9.516, 11.142], [5.153, 6.782, 7.764], [8.458, 3.424, 7.904], [8.305, 2.356, 12.608], [2.932, 2.97, 8.819], [3.729, 10.593, 14.354], [5.375, 6.476, 6.167], [4.463, 8.634, 12.629], [8.534, 5.994, 7.664], [2.455, 7.692, 11.552], [9.028, 3.075, 6.406], [6.483, 0.549, 10.244], [9.827, 4.747, 9.687], [8.937, 9.77, 5.918], [7.234, 7.212, 13.78], [9.098, 7.178, 5.292], [3.725, 9.862, 5.313], [1.899, 6.135, 6.812], [8.748, 9.78, 9.788], [8.52, 4.809, 8.774], [6.764, 6.384, 10.516], [2.922, 4.879, 6.573], [5.168, 9.394, 5.936], [10.449, 7.977, 7.283], [8.174, 10.322, 16.25], [0.84, 8.941, 5.05], [5.571, 5.999, 11.494], [0.101, 8.323, 10.893], [10.138, 0.447, 11.739], [9.379, 1.924, 11.545], [6.382, 10.398, 5.504], [2.355, 1.893, 7.765], [1.22, 7.183, 10.685], [4.039, 2.469, 9.81], [3.698, 9.002, 14.06], [8.192, 1.866, 5.709], [4.259, 1.598, 14.547], [2.261, 3.598, 5.781], [1.583, 7.096, 9.136], [8.988, 4.465, 5.554], [0.558, 4.274, 10.558], [8.434, 7.408, 12.751], [3.942, 2.825, 23.157], [1.564, 2.909, 17.776], [2.653, 4.578, 23.527], [8.151, 6.466, 19.376], [1.277, 4.577, 22.058], [0.154, 9.827, 21.761], [7.934, 6.32, 21.567], [7.929, 9.822, 21.566], [6.758, 4.638, 19.894], [3.939, 9.825, 23.158], [6.738, 1.102, 19.852], [5.408, 6.326, 21.76], [5.093, 8.075, 23.578], [9.672, 6.183, 17.858], [2.68, 9.825, 21.575], [0.161, 4.49, 18.41], [9.495, 2.914, 17.916], [1.196, 3.14, 13.84], [2.118, 8.624, 14.057], [7.898, 8.074, 23.519], [9.284, 0.954, 19.523], [9.281, 8.38, 18.927], [1.276, 8.078, 22.059], [1.752, 5.728, 17.741], [2.648, 1.075, 23.529], [2.92, 2.848, 19.397], [4.559, 8.08, 15.075], [3.944, 6.325, 23.155], [4.778, 9.856, 17.575], [6.528, 4.577, 22.052], [4.192, 3.123, 17.584], [10.339, 8.078, 23.582], [5.095, 4.576, 23.58], [2.65, 8.078, 23.531], [2.973, 2.612, 14.718], [0.401, 1.546, 14.275], [9.187, 9.825, 23.15], [2.684, 6.329, 21.574], [0.157, 2.828, 21.761], [5.403, 9.828, 21.762], [0.273, 7.636, 15.853], [9.189, 2.826, 23.151], [2.84, 6.24, 19.496], [8.102, 2.819, 19.447], [5.09, 1.077, 23.582], [0.236, 1.206, 18.18], [7.897, 1.078, 23.515], [10.337, 1.076, 23.579], [5.495, 1.272, 17.834], [1.053, 9.876, 17.982], [7.9, 4.579, 23.528], [6.964, 6.207, 17.756], [6.52, 1.077, 22.05], [7.931, 2.834, 21.567], [7.97, 9.819, 19.481], [0.16, 6.328, 21.766], [10.342, 4.575, 23.581], [1.527, 1.283, 19.848], [1.274, 1.077, 22.057], [9.189, 6.324, 23.153], [2.648, 8.071, 17.255], [4.072, 4.613, 19.582], [6.523, 8.077, 22.049], [1.486, 7.776, 19.801], [4.519, 7.855, 17.126], [4.331, 7.46, 19.143], [1.486, 4.497, 19.967], [2.682, 2.823, 21.575], [0.595, 7.89, 17.815], [5.405, 2.828, 21.762], [5.601, 4.628, 18.19], [9.229, 4.614, 19.8], [3.035, 9.744, 19.26], [9.708, 0.322, 16.597], [4.5, 5.742, 16.8], [7.823, 0.709, 14.974], [7.055, 2.529, 14.295], [10.406, 9.813, 14.488], [0.581, 4.464, 15.085], [4.17, 1.306, 19.343], [5.238, 5.942, 13.724], [8.415, 6.383, 15.712], [6.936, 8.104, 19.941], [2.864, 4.382, 16.316], [1.261, 6.621, 14.281], [5.335, 1.69, 15.738], [8.796, 1.835, 10.024], [8.339, 8.782, 15.816], [4.828, 1.254, 11.191], [1.007, 5.661, 11.316], [2.963, 5.34, 14.315], [6.772, 2.963, 17.902]]}, "run_times": ["melt and quench of 2 cells with the learned potential PET-MAD, 64 runs (164 atoms): 2,017 to 5,329 s each on 4 vCPUs (AMD EPYC, Intel Xeon).", "r²SCAN relaxation, 128 runs (164 atoms): 129 to 757 s each on 16 vCPUs (AMD EPYC, Intel Xeon).", "HSE06 single point, 4 runs (164 atoms): 446 to 732 s each on 16 vCPUs (AMD EPYC, Intel Xeon)."]}